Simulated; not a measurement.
{"material": "amorphous Si₀.₇Hf₀.₃O₁.₇₁N₀.₁₉ on GaN", "family": "amorphous insulators on GaN and silicon carbide", "design": {"channel": "GaN", "host": "Si", "guest": "Hf", "share": 0.3, "nitrogen": 0.1}, "what": "one periodic stack of amorphous Si₀.₇Hf₀.₃O₁.₇₁N₀.₁₉ and GaN(0001), with two interfaces", "formula": "Ga120Hf12H18N128O77Si28", "method": "Quenched from the melt with the learned potential PET-MAD, and partly relaxed in r²SCAN with the channel's inner planes held. The barriers use this stack's line-up, HSE06 edges for the channel, and dielectric-dependent PBE0 edges for the vibrating glass. The channel is two mirrored halves, whose backs are capped with hydrogen and face each other across a gap.", "check_against_measurements": {"summary": "Barriers for holes were compared with 18 photoemission values from three groups, mostly of simple oxides on GaN. A change of insulator within one group's values was 0.63 eV off, against 1.03 eV for predicting no change, but among the metal oxides alone it was hardly better than predicting no change. Barriers for electrons failed the same check (1.6 eV off, no better than no change), and oxynitrides, the interface's own dipole and the other properties are unchecked.", "properties": {"barrier for holes": {"bar": "missed, with an error in a change of 0.63 eV, where 0.5 was allowed and predicting no change gives 1.03", "least_change_taken_as_resolved": "0.65 eV"}}, "failed": {"barrier for electrons": "an error in a change of 1.63 eV, against a bar of 0.50 and 1.60 for predicting no change"}}, "known_limit": "Against 12 measured cases on GaN and SiC, ten of this method's conduction edges were within about 0.8 eV, as often high as low. MgO's was about 3 eV too low, and that of an oxide of Al and Ti 1.5 eV too high. So a change in the barrier for electrons between insulators was no better than predicting none.", "caveats": ["By our own rule, a cell is partly crystallised if its cations' strongest Bragg peak is over half a perfect crystal's. Glassy ones have 0.15 to 0.4 of it, and some lie between.", "The hybrid's gaps of these glasses can miss those of real films by about 2 eV either way. Silica's is 9.9 eV against a measured 8.9 (Afanas'ev and Stesmans, 2000), and MgO's barriers on GaN are 2.3 eV for holes and 0.1 for electrons, against a measured 1.2 and 2.8 (Supardan and colleagues, 2019)."], "against_photoemission": "This very pair wasn't compared. In the check's SiO₂ on GaN, the barrier for holes is within 0.1 eV of the median of 2 series of measurements (whose values span 1.2 eV). Nitrogen moves the valence edge, and this design may miss by another amount.", "quench_ps": 13.8, "partly_crystallised": false, "strongest_bragg_peak_of_the_cations": 0.212, "barriers_ev": {"electrons": 3.182, "holes": 1.256}, "r2scan_gap_at_one_k_point_ev": 1.845, "largest_force_left_ev_angstrom": 0.094, "structure_from_learned_potential": {"lattice_angstrom": [[9.567, 5.524, 0.0], [-9.567, 5.524, 0.0], [0.0, 0.0, 47.252]], "sites_fractional": [["Ga", 0.001, 0.4965, 0.5959], ["Ga", 0.1641, 0.8275, 0.5929], ["Ga", 0.9968, 0.9904, 0.5951], ["Ga", 0.1713, 0.3234, 0.599], ["Ga", 0.344, 0.6686, 0.5975], ["Ga", 0.3348, 0.1608, 0.5909], ["Ga", 0.4981, 0.495, 0.5915], ["Ga", 0.6675, 0.8325, 0.5885], ["Ga", 0.5047, 0.999, 0.5895], ["Ga", 0.6725, 0.3326, 0.5929], ["Ga", 0.833, 0.6632, 0.5932], ["Ga", 0.8485, 0.1673, 0.5936], ["N", 0.1724, 0.6618, 0.5824], ["N", 0.3329, 0.9939, 0.5789], ["N", 0.1644, 0.1585, 0.5814], ["N", 0.3309, 0.4967, 0.5818], ["N", 0.5022, 0.8317, 0.5786], ["N", 0.5024, 0.3283, 0.5791], ["N", 0.6678, 0.6657, 0.5796], ["N", 0.8351, 0.9958, 0.5795], ["N", 0.6778, 0.167, 0.5799], ["N", 0.8361, 0.499, 0.5801], ["N", 0.9978, 0.8274, 0.5786], ["N", 0.0123, 0.3372, 0.5809], ["Ga", 0.1675, 0.6652, 0.5402], ["Ga", 0.332, 0.9987, 0.5379], ["Ga", 0.1653, 0.1663, 0.5395], ["Ga", 0.3311, 0.4993, 0.5401], ["Ga", 0.4988, 0.8319, 0.5376], ["Ga", 0.5006, 0.3327, 0.5382], ["Ga", 0.6675, 0.666, 0.538], ["Ga", 0.8347, 0.0005, 0.5382], ["Ga", 0.6695, 0.1677, 0.5386], ["Ga", 0.8346, 0.5003, 0.5389], ["Ga", 0.9997, 0.833, 0.5385], ["Ga", 0.003, 0.335, 0.5397], ["N", 0.0, 0.5, 0.5253], ["N", 0.1667, 0.8333, 0.5253], ["N", 0.0, 0.0, 0.5253], ["N", 0.1667, 0.3333, 0.5253], ["N", 0.3333, 0.6667, 0.5253], ["N", 0.3333, 0.1667, 0.5253], ["N", 0.5, 0.5, 0.5253], ["N", 0.6667, 0.8333, 0.5253], ["N", 0.5, 0.0, 0.5253], ["N", 0.6667, 0.3333, 0.5253], ["N", 0.8333, 0.6667, 0.5253], ["N", 0.8333, 0.1667, 0.5253], ["Ga", 0.0, 0.5, 0.4839], ["Ga", 0.1667, 0.8333, 0.4839], ["Ga", 0.0, 0.0, 0.4839], ["Ga", 0.1667, 0.3333, 0.4839], ["Ga", 0.3333, 0.6667, 0.4839], ["Ga", 0.3333, 0.1667, 0.4839], ["Ga", 0.5, 0.5, 0.4839], ["Ga", 0.6667, 0.8333, 0.4839], ["Ga", 0.5, 0.0, 0.4839], ["Ga", 0.6667, 0.3333, 0.4839], ["Ga", 0.8333, 0.6667, 0.4839], ["Ga", 0.8333, 0.1667, 0.4839], ["N", 0.1667, 0.6667, 0.4703], ["N", 0.3333, 1.0, 0.4703], ["N", 0.1667, 0.1667, 0.4703], ["N", 0.3333, 0.5, 0.4703], ["N", 0.5, 0.8333, 0.4703], ["N", 0.5, 0.3333, 0.4703], ["N", 0.6667, 0.6667, 0.4703], ["N", 0.8333, 1.0, 0.4703], ["N", 0.6667, 0.1667, 0.4703], ["N", 0.8333, 0.5, 0.4703], ["N", 0.0, 0.8333, 0.4703], ["N", 1.0, 0.3333, 0.4703], ["Ga", 0.1667, 0.6667, 0.4289], ["Ga", 0.3333, 1.0, 0.4289], ["Ga", 0.1667, 0.1667, 0.4289], ["Ga", 0.3333, 0.5, 0.4289], ["Ga", 0.5, 0.8333, 0.4289], ["Ga", 0.5, 0.3333, 0.4289], ["Ga", 0.6667, 0.6667, 0.4289], ["Ga", 0.8333, 1.0, 0.4289], ["Ga", 0.6667, 0.1667, 0.4289], ["Ga", 0.8333, 0.5, 0.4289], ["Ga", 0.0, 0.8333, 0.4289], ["Ga", 1.0, 0.3333, 0.4289], ["N", 0.0, 0.5, 0.4153], ["N", 0.1667, 0.8333, 0.4153], ["N", 0.0, 0.0, 0.4153], ["N", 0.1667, 0.3333, 0.4153], ["N", 0.3333, 0.6667, 0.4153], ["N", 0.3333, 0.1667, 0.4153], ["N", 0.5, 0.5, 0.4153], ["N", 0.6667, 0.8333, 0.4153], ["N", 0.5, 0.0, 0.4153], ["N", 0.6667, 0.3333, 0.4153], ["N", 0.8333, 0.6667, 0.4153], ["N", 0.8333, 0.1667, 0.4153], ["Ga", 0.0, 0.5, 0.3739], ["Ga", 0.1667, 0.8333, 0.3739], ["Ga", 0.0, 0.0, 0.3739], ["Ga", 0.1667, 0.3333, 0.3739], ["Ga", 0.3333, 0.6667, 0.3739], ["Ga", 0.3333, 0.1667, 0.3739], ["Ga", 0.5, 0.5, 0.3739], ["Ga", 0.6667, 0.8333, 0.3739], ["Ga", 0.5, 0.0, 0.3739], ["Ga", 0.6667, 0.3333, 0.3739], ["Ga", 0.8333, 0.6667, 0.3739], ["Ga", 0.8333, 0.1667, 0.3739], ["N", 0.1667, 0.6667, 0.3604], ["N", 0.3333, 1.0, 0.3604], ["N", 0.1667, 0.1667, 0.3604], ["N", 0.3333, 0.5, 0.3604], ["N", 0.5, 0.8333, 0.3604], ["N", 0.5, 0.3333, 0.3604], ["N", 0.6667, 0.6667, 0.3604], ["N", 0.8333, 1.0, 0.3604], ["N", 0.6667, 0.1667, 0.3604], ["N", 0.8333, 0.5, 0.3604], ["N", 0.0, 0.8333, 0.3604], ["N", 1.0, 0.3333, 0.3604], ["H", 0.3333, 1.0, 0.3388], ["H", 0.1667, 0.1667, 0.3388], ["H", 0.3333, 0.5, 0.3388], ["H", 0.5, 0.8333, 0.3388], ["H", 0.6667, 0.6667, 0.3388], ["H", 0.6667, 0.1667, 0.3388], ["H", 0.8333, 0.5, 0.3388], ["H", 0.0, 0.8333, 0.3388], ["H", 1.0, 0.3333, 0.3388], ["Ga", 0.9869, 0.4931, 0.9995], ["Ga", 0.1626, 0.8347, 0.0056], ["Ga", 0.9998, 0.009, 0.9982], ["Ga", 0.18, 0.34, 0.9955], ["Ga", 0.3357, 0.6684, 0.0006], ["Ga", 0.323, 0.1625, 0.0001], ["Ga", 0.5053, 0.5116, 0.9977], ["Ga", 0.6675, 0.8385, 0.0013], ["Ga", 0.4954, 0.9949, 0.9992], ["Ga", 0.6619, 0.3308, 0.9995], ["Ga", 0.836, 0.6725, 0.0001], ["Ga", 0.8378, 0.1709, 0.0054], ["N", 0.159, 0.6629, 0.0116], ["N", 0.333, 0.9997, 0.0143], ["N", 0.165, 0.1713, 0.0137], ["N", 0.3357, 0.5039, 0.0136], ["N", 0.4987, 0.836, 0.0148], ["N", 0.4956, 0.3333, 0.0114], ["N", 0.6714, 0.6724, 0.0139], ["N", 0.835, 0.0041, 0.0149], ["N", 0.6643, 0.1644, 0.0124], ["N", 0.8251, 0.4995, 0.0141], ["N", 0.001, 0.8432, 0.014], ["N", 0.0087, 0.3369, 0.0126], ["Ga", 0.166, 0.6649, 0.055], ["Ga", 0.3346, 0.0013, 0.0557], ["Ga", 0.166, 0.1676, 0.0544], ["Ga", 0.3335, 0.4994, 0.0543], ["Ga", 0.5001, 0.8338, 0.0553], ["Ga", 0.4992, 0.3341, 0.0538], ["Ga", 0.6667, 0.6666, 0.0548], ["Ga", 0.8339, 0.9993, 0.0557], ["Ga", 0.6654, 0.1662, 0.0552], ["Ga", 0.832, 0.5001, 0.055], ["Ga", 0.9987, 0.835, 0.0555], ["Ga", 0.0039, 0.3349, 0.0547], ["N", 0.0, 0.5, 0.0685], ["N", 0.1667, 0.8333, 0.0685], ["N", 0.0, 0.0, 0.0685], ["N", 0.1667, 0.3333, 0.0685], ["N", 0.3333, 0.6667, 0.0685], ["N", 0.3333, 0.1667, 0.0685], ["N", 0.5, 0.5, 0.0685], ["N", 0.6667, 0.8333, 0.0685], ["N", 0.5, 0.0, 0.0685], ["N", 0.6667, 0.3333, 0.0685], ["N", 0.8333, 0.6667, 0.0685], ["N", 0.8333, 0.1667, 0.0685], ["Ga", 0.0, 0.5, 0.1099], ["Ga", 0.1667, 0.8333, 0.1099], ["Ga", 0.0, 0.0, 0.1099], ["Ga", 0.1667, 0.3333, 0.1099], ["Ga", 0.3333, 0.6667, 0.1099], ["Ga", 0.3333, 0.1667, 0.1099], ["Ga", 0.5, 0.5, 0.1099], ["Ga", 0.6667, 0.8333, 0.1099], ["Ga", 0.5, 0.0, 0.1099], ["Ga", 0.6667, 0.3333, 0.1099], ["Ga", 0.8333, 0.6667, 0.1099], ["Ga", 0.8333, 0.1667, 0.1099], ["N", 0.1667, 0.6667, 0.1235], ["N", 0.3333, 1.0, 0.1235], ["N", 0.1667, 0.1667, 0.1235], ["N", 0.3333, 0.5, 0.1235], ["N", 0.5, 0.8333, 0.1235], ["N", 0.5, 0.3333, 0.1235], ["N", 0.6667, 0.6667, 0.1235], ["N", 0.8333, 1.0, 0.1235], ["N", 0.6667, 0.1667, 0.1235], ["N", 0.8333, 0.5, 0.1235], ["N", 0.0, 0.8333, 0.1235], ["N", 1.0, 0.3333, 0.1235], ["Ga", 0.1667, 0.6667, 0.1649], ["Ga", 0.3333, 1.0, 0.1649], ["Ga", 0.1667, 0.1667, 0.1649], ["Ga", 0.3333, 0.5, 0.1649], ["Ga", 0.5, 0.8333, 0.1649], ["Ga", 0.5, 0.3333, 0.1649], ["Ga", 0.6667, 0.6667, 0.1649], ["Ga", 0.8333, 1.0, 0.1649], ["Ga", 0.6667, 0.1667, 0.1649], ["Ga", 0.8333, 0.5, 0.1649], ["Ga", 0.0, 0.8333, 0.1649], ["Ga", 1.0, 0.3333, 0.1649], ["N", 0.0, 0.5, 0.1784], ["N", 0.1667, 0.8333, 0.1784], ["N", 0.0, 0.0, 0.1784], ["N", 0.1667, 0.3333, 0.1784], ["N", 0.3333, 0.6667, 0.1784], ["N", 0.3333, 0.1667, 0.1784], ["N", 0.5, 0.5, 0.1784], ["N", 0.6667, 0.8333, 0.1784], ["N", 0.5, 0.0, 0.1784], ["N", 0.6667, 0.3333, 0.1784], ["N", 0.8333, 0.6667, 0.1784], ["N", 0.8333, 0.1667, 0.1784], ["Ga", 0.0, 0.5, 0.2199], ["Ga", 0.1667, 0.8333, 0.2199], ["Ga", 0.0, 0.0, 0.2199], ["Ga", 0.1667, 0.3333, 0.2199], ["Ga", 0.3333, 0.6667, 0.2199], ["Ga", 0.3333, 0.1667, 0.2199], ["Ga", 0.5, 0.5, 0.2199], ["Ga", 0.6667, 0.8333, 0.2199], ["Ga", 0.5, 0.0, 0.2199], ["Ga", 0.6667, 0.3333, 0.2199], ["Ga", 0.8333, 0.6667, 0.2199], ["Ga", 0.8333, 0.1667, 0.2199], ["N", 0.1667, 0.6667, 0.2334], ["N", 0.3333, 1.0, 0.2334], ["N", 0.1667, 0.1667, 0.2334], ["N", 0.3333, 0.5, 0.2334], ["N", 0.5, 0.8333, 0.2334], ["N", 0.5, 0.3333, 0.2334], ["N", 0.6667, 0.6667, 0.2334], ["N", 0.8333, 1.0, 0.2334], ["N", 0.6667, 0.1667, 0.2334], ["N", 0.8333, 0.5, 0.2334], ["N", 0.0, 0.8333, 0.2334], ["N", 1.0, 0.3333, 0.2334], ["H", 0.3333, 1.0, 0.255], ["H", 0.1667, 0.1667, 0.255], ["H", 0.3333, 0.5, 0.255], ["H", 0.5, 0.8333, 0.255], ["H", 0.6667, 0.6667, 0.255], ["H", 0.6667, 0.1667, 0.255], ["H", 0.8333, 0.5, 0.255], ["H", 0.0, 0.8333, 0.255], ["H", 1.0, 0.3333, 0.255], ["Hf", 0.5965, 0.7362, 0.9346], ["Hf", 0.2878, 0.5596, 0.8175], ["O", 0.4331, 0.9736, 0.7916], ["O", 0.5794, 0.8664, 0.6989], ["O", 0.1688, 0.6994, 0.8783], ["O", 0.1798, 0.2711, 0.7152], ["O", 0.8201, 0.2046, 0.8344], ["O", 0.6018, 0.2682, 0.7192], ["O", 0.6769, 0.8722, 0.9642], ["O", 0.0061, 0.8053, 0.8225], ["Si", 0.4284, 0.333, 0.8436], ["Si", 0.785, 0.3731, 0.9423], ["O", 0.7475, 0.0187, 0.7949], ["O", 0.4246, 0.8778, 0.8613], ["O", 0.9589, 0.2314, 0.7705], ["O", 0.0047, 0.8027, 0.6771], ["N", 0.9076, 0.466, 0.8133], ["O", 0.3625, 0.7004, 0.9629], ["N", 0.6665, 0.313, 0.6337], ["Si", 0.3861, 0.8271, 0.9424], ["O", 0.3686, 0.3973, 0.817], ["Hf", 0.1874, 0.8681, 0.6973], ["O", 0.5937, 0.7403, 0.8844], ["O", 0.0997, 0.4018, 0.8263], ["O", 0.7126, 0.5343, 0.7245], ["O", 0.524, 0.1122, 0.6749], ["Si", 0.9836, 0.8038, 0.6437], ["O", 0.9439, 0.1745, 0.6268], ["O", 0.5208, 0.2759, 0.8291], ["Si", 0.8624, 0.0635, 0.7693], ["Si", 0.9704, 0.3605, 0.9031], ["O", 0.8335, 0.6575, 0.6339], ["O", 0.0514, 0.9839, 0.7184], ["O", 0.2943, 0.7891, 0.7525], ["O", 0.0303, 0.2564, 0.9085], ["O", 0.9069, 0.6994, 0.9646], ["Hf", 0.5005, 0.8739, 0.6609], ["O", 0.4069, 0.3107, 0.9255], ["N", 0.4599, 0.3112, 0.6759], ["O", 0.5088, 0.4636, 0.8652], ["Si", 0.5221, 0.8065, 0.8612], ["O", 0.1058, 0.6859, 0.7173], ["O", 0.7109, 0.9769, 0.6486], ["O", 0.7883, 0.4426, 0.6805], ["O", 0.423, 0.7229, 0.6327], ["Si", 0.9441, 0.37, 0.8368], ["N", 0.521, 0.5524, 0.9593], ["O", 0.8693, 0.4155, 0.7335], ["Si", 0.3142, 0.2429, 0.6542], ["O", 0.2324, 0.9467, 0.8569], ["O", 0.7672, 0.7364, 0.9217], ["O", 0.5328, 0.5042, 0.6284], ["Si", 0.5193, 0.1592, 0.6427], ["O", 0.4055, 0.0892, 0.8983], ["O", 0.6579, 0.9218, 0.8447], ["O", 0.6306, 0.2756, 0.9586], ["O", 0.0631, 0.5153, 0.9182], ["Si", 0.8588, 0.112, 0.6565], ["Hf", 0.028, 0.6663, 0.801], ["Hf", 0.4378, 0.156, 0.9374], ["O", 0.5012, 0.017, 0.6282], ["O", 0.7664, 0.4961, 0.929], ["Hf", 0.5158, 0.18, 0.7929], ["O", 0.2616, 0.3758, 0.7674], ["O", 0.3344, 0.0627, 0.7129], ["O", 0.9652, 0.9313, 0.6318], ["Si", 0.3859, 0.4334, 0.9401], ["O", 0.402, 0.5306, 0.9103], ["O", 0.8268, 0.2352, 0.668], ["Si", 0.7479, 0.4136, 0.7155], ["O", 0.9912, 0.0492, 0.9613], ["O", 0.227, 0.143, 0.7997], ["O", 0.1196, 0.8073, 0.6299], ["O", 0.9275, 0.0408, 0.836], ["O", 0.091, 0.5611, 0.77], ["O", 0.9539, 0.4613, 0.634], ["Si", 0.1119, 0.6765, 0.9101], ["Hf", 0.1149, 0.1657, 0.9321], ["O", 0.9894, 0.7138, 0.9117], ["Si", 0.177, 0.6369, 0.7407], ["Hf", 0.0419, 0.9904, 0.8132], ["Si", 0.2721, 0.0726, 0.8804], ["O", 0.5575, 0.8975, 0.753], ["N", 0.6911, 0.7518, 0.7354], ["Si", 0.4275, 0.8456, 0.7737], ["O", 0.3172, 0.844, 0.6753], ["N", 0.2284, 0.3452, 0.9567], ["Hf", 0.9053, 0.8361, 0.7448], ["O", 0.8971, 0.4044, 0.9669], ["O", 0.956, 0.3986, 0.8706], ["Si", 0.7883, 0.0472, 0.8282], ["O", 0.2533, 0.3154, 0.6339], ["O", 0.9516, 0.1017, 0.6823], ["N", 0.9436, 0.9708, 0.7764], ["O", 0.4929, 0.8369, 0.9188], ["Si", 0.8221, 0.3631, 0.6532], ["O", 0.2329, 0.7903, 0.9309], ["O", 0.8127, 0.2892, 0.9175], ["O", 0.9616, 0.7216, 0.766], ["Si", 0.0891, 0.1193, 0.6982], ["Si", 0.2772, 0.4151, 0.733], ["Si", 0.4688, 0.1887, 0.6982], ["Si", 0.6505, 0.88, 0.729], ["Si", 0.8549, 0.6667, 0.932], ["O", 0.6947, 0.2472, 0.7778], ["Si", 0.4693, 0.5742, 0.8785], ["O", 0.4436, 0.4903, 0.7264], ["O", 0.6173, 0.6223, 0.6843], ["O", 0.1554, 0.0557, 0.903], ["Si", 0.2592, 0.8136, 0.8548], ["O", 0.4497, 0.2923, 0.772], ["O", 0.3007, 0.207, 0.8605], ["Hf", 0.8957, 0.3674, 0.7726], ["O", 0.4074, 0.7103, 0.7913], ["O", 0.1899, 0.118, 0.6728], ["N", 0.4012, 0.6311, 0.8526], ["O", 0.3724, 0.1588, 0.6314], ["Hf", 0.6412, 0.5014, 0.658], ["O", 0.2278, 0.5301, 0.7288], ["O", 0.212, 0.7185, 0.8252], ["O", 0.8032, 0.0204, 0.7369], ["Si", 0.6077, 0.5977, 0.7181], ["O", 0.4494, 0.979, 0.9598], ["O", 0.2808, 0.1032, 0.9628], ["Si", 0.3224, 0.2975, 0.7869]]}, "structure_after_r2scan": {"lattice_angstrom": [[9.567, 5.524, 0.0], [-9.567, 5.524, 0.0], [0.0, 0.0, 47.252]], "sites_fractional": [["Ga", 0.9989, 0.496, 0.5963], ["Ga", 0.1628, 0.8273, 0.5931], ["Ga", 0.9961, 0.9904, 0.5952], ["Ga", 0.1718, 0.3255, 0.5987], ["Ga", 0.3429, 0.6699, 0.5977], ["Ga", 0.3332, 0.161, 0.5913], ["Ga", 0.4979, 0.4961, 0.5919], ["Ga", 0.6669, 0.8332, 0.5894], ["Ga", 0.5038, 0.0001, 0.5902], ["Ga", 0.6708, 0.3328, 0.5934], ["Ga", 0.8323, 0.6635, 0.5936], ["Ga", 0.8473, 0.1675, 0.5941], ["N", 0.1704, 0.6614, 0.5825], ["N", 0.3319, 0.9943, 0.5792], ["N", 0.1639, 0.1591, 0.5814], ["N", 0.3315, 0.4985, 0.5818], ["N", 0.5021, 0.8333, 0.579], ["N", 0.5011, 0.3285, 0.5794], ["N", 0.6677, 0.6667, 0.5798], ["N", 0.8347, 0.9965, 0.5797], ["N", 0.677, 0.1677, 0.5802], ["N", 0.8348, 0.4991, 0.5803], ["N", 0.9967, 0.8272, 0.5786], ["N", 0.0112, 0.3372, 0.5812], ["Ga", 0.1672, 0.665, 0.5404], ["Ga", 0.332, 0.9987, 0.5382], ["Ga", 0.1653, 0.1662, 0.5396], ["Ga", 0.3312, 0.4995, 0.5402], ["Ga", 0.499, 0.8322, 0.538], ["Ga", 0.5006, 0.3327, 0.5384], ["Ga", 0.6676, 0.6664, 0.5383], ["Ga", 0.8345, 0.0005, 0.5385], ["Ga", 0.6694, 0.1678, 0.5389], ["Ga", 0.8344, 0.5003, 0.5391], ["Ga", 0.9994, 0.8328, 0.5385], ["Ga", 0.003, 0.3352, 0.54], ["N", 0.0, 0.5, 0.5253], ["N", 0.1667, 0.8333, 0.5253], ["N", 0.0, 0.0, 0.5253], ["N", 0.1667, 0.3333, 0.5253], ["N", 0.3333, 0.6667, 0.5253], ["N", 0.3333, 0.1667, 0.5253], ["N", 0.5, 0.5, 0.5253], ["N", 0.6667, 0.8333, 0.5253], ["N", 0.5, 0.0, 0.5253], ["N", 0.6667, 0.3333, 0.5253], ["N", 0.8333, 0.6667, 0.5253], ["N", 0.8333, 0.1667, 0.5253], ["Ga", 0.0, 0.5, 0.4839], ["Ga", 0.1667, 0.8333, 0.4839], ["Ga", 0.0, 0.0, 0.4839], ["Ga", 0.1667, 0.3333, 0.4839], ["Ga", 0.3333, 0.6667, 0.4839], ["Ga", 0.3333, 0.1667, 0.4839], ["Ga", 0.5, 0.5, 0.4839], ["Ga", 0.6667, 0.8333, 0.4839], ["Ga", 0.5, 0.0, 0.4839], ["Ga", 0.6667, 0.3333, 0.4839], ["Ga", 0.8333, 0.6667, 0.4839], ["Ga", 0.8333, 0.1667, 0.4839], ["N", 0.1667, 0.6667, 0.4703], ["N", 0.3333, 1.0, 0.4703], ["N", 0.1667, 0.1667, 0.4703], ["N", 0.3333, 0.5, 0.4703], ["N", 0.5, 0.8333, 0.4703], ["N", 0.5, 0.3333, 0.4703], ["N", 0.6667, 0.6667, 0.4703], ["N", 0.8333, 1.0, 0.4703], ["N", 0.6667, 0.1667, 0.4703], ["N", 0.8333, 0.5, 0.4703], ["N", 0.0, 0.8333, 0.4703], ["N", 1.0, 0.3333, 0.4703], ["Ga", 0.1667, 0.6667, 0.4289], ["Ga", 0.3333, 1.0, 0.4289], ["Ga", 0.1667, 0.1667, 0.4289], ["Ga", 0.3333, 0.5, 0.4289], ["Ga", 0.5, 0.8333, 0.4289], ["Ga", 0.5, 0.3333, 0.4289], ["Ga", 0.6667, 0.6667, 0.4289], ["Ga", 0.8333, 1.0, 0.4289], ["Ga", 0.6667, 0.1667, 0.4289], ["Ga", 0.8333, 0.5, 0.4289], ["Ga", 0.0, 0.8333, 0.4289], ["Ga", 1.0, 0.3333, 0.4289], ["N", 0.0, 0.5, 0.4153], ["N", 0.1667, 0.8333, 0.4153], ["N", 0.0, 0.0, 0.4153], ["N", 0.1667, 0.3333, 0.4153], ["N", 0.3333, 0.6667, 0.4153], ["N", 0.3333, 0.1667, 0.4153], ["N", 0.5, 0.5, 0.4153], ["N", 0.6667, 0.8333, 0.4153], ["N", 0.5, 0.0, 0.4153], ["N", 0.6667, 0.3333, 0.4153], ["N", 0.8333, 0.6667, 0.4153], ["N", 0.8333, 0.1667, 0.4153], ["Ga", 0.0, 0.5, 0.3739], ["Ga", 0.1667, 0.8333, 0.3739], ["Ga", 0.0, 0.0, 0.3739], ["Ga", 0.1667, 0.3333, 0.3739], ["Ga", 0.3333, 0.6667, 0.3739], ["Ga", 0.3333, 0.1667, 0.3739], ["Ga", 0.5, 0.5, 0.3739], ["Ga", 0.6667, 0.8333, 0.3739], ["Ga", 0.5, 0.0, 0.3739], ["Ga", 0.6667, 0.3333, 0.3739], ["Ga", 0.8333, 0.6667, 0.3739], ["Ga", 0.8333, 0.1667, 0.3739], ["N", 0.1667, 0.6667, 0.3604], ["N", 0.3333, 1.0, 0.3604], ["N", 0.1667, 0.1667, 0.3604], ["N", 0.3333, 0.5, 0.3604], ["N", 0.5, 0.8333, 0.3604], ["N", 0.5, 0.3333, 0.3604], ["N", 0.6667, 0.6667, 0.3604], ["N", 0.8333, 1.0, 0.3604], ["N", 0.6667, 0.1667, 0.3604], ["N", 0.8333, 0.5, 0.3604], ["N", 0.0, 0.8333, 0.3604], ["N", 1.0, 0.3333, 0.3604], ["H", 0.3333, 1.0, 0.3388], ["H", 0.1667, 0.1667, 0.3388], ["H", 0.3333, 0.5, 0.3388], ["H", 0.5, 0.8333, 0.3388], ["H", 0.6667, 0.6667, 0.3388], ["H", 0.6667, 0.1667, 0.3388], ["H", 0.8333, 0.5, 0.3388], ["H", 0.0, 0.8333, 0.3388], ["H", 1.0, 0.3333, 0.3388], ["Ga", 0.9852, 0.4924, 0.9996], ["Ga", 0.1623, 0.8358, 0.0047], ["Ga", 0.9989, 0.0097, 0.9985], ["Ga", 0.1795, 0.341, 0.9958], ["Ga", 0.3347, 0.6684, 0.0005], ["Ga", 0.3217, 0.1627, 0.0001], ["Ga", 0.5047, 0.5123, 0.9975], ["Ga", 0.6667, 0.8387, 0.0008], ["Ga", 0.4947, 0.9952, 0.9993], ["Ga", 0.6612, 0.3309, 0.9996], ["Ga", 0.8359, 0.6732, 0.0003], ["Ga", 0.8373, 0.1705, 0.0044], ["N", 0.1581, 0.6635, 0.0116], ["N", 0.3325, 0.0001, 0.0143], ["N", 0.1643, 0.1718, 0.014], ["N", 0.3358, 0.5051, 0.0137], ["N", 0.498, 0.8362, 0.0147], ["N", 0.495, 0.3336, 0.0115], ["N", 0.671, 0.6733, 0.0138], ["N", 0.8334, 0.0038, 0.0148], ["N", 0.6642, 0.1648, 0.0123], ["N", 0.8243, 0.4999, 0.0142], ["N", 0.0011, 0.8438, 0.0141], ["N", 0.0072, 0.3367, 0.0127], ["Ga", 0.1658, 0.6651, 0.0547], ["Ga", 0.3343, 0.0012, 0.0555], ["Ga", 0.166, 0.1678, 0.0545], ["Ga", 0.3335, 0.4996, 0.0543], ["Ga", 0.5001, 0.8338, 0.0552], ["Ga", 0.499, 0.3342, 0.0537], ["Ga", 0.6667, 0.6668, 0.0546], ["Ga", 0.8337, 0.9994, 0.0555], ["Ga", 0.6655, 0.1662, 0.0549], ["Ga", 0.8317, 0.5001, 0.055], ["Ga", 0.9989, 0.8352, 0.0553], ["Ga", 0.0036, 0.3346, 0.0546], ["N", 0.0, 0.5, 0.0685], ["N", 0.1667, 0.8333, 0.0685], ["N", 0.0, 0.0, 0.0685], ["N", 0.1667, 0.3333, 0.0685], ["N", 0.3333, 0.6667, 0.0685], ["N", 0.3333, 0.1667, 0.0685], ["N", 0.5, 0.5, 0.0685], ["N", 0.6667, 0.8333, 0.0685], ["N", 0.5, 0.0, 0.0685], ["N", 0.6667, 0.3333, 0.0685], ["N", 0.8333, 0.6667, 0.0685], ["N", 0.8333, 0.1667, 0.0685], ["Ga", 0.0, 0.5, 0.1099], ["Ga", 0.1667, 0.8333, 0.1099], ["Ga", 0.0, 0.0, 0.1099], ["Ga", 0.1667, 0.3333, 0.1099], ["Ga", 0.3333, 0.6667, 0.1099], ["Ga", 0.3333, 0.1667, 0.1099], ["Ga", 0.5, 0.5, 0.1099], ["Ga", 0.6667, 0.8333, 0.1099], ["Ga", 0.5, 0.0, 0.1099], ["Ga", 0.6667, 0.3333, 0.1099], ["Ga", 0.8333, 0.6667, 0.1099], ["Ga", 0.8333, 0.1667, 0.1099], ["N", 0.1667, 0.6667, 0.1235], ["N", 0.3333, 1.0, 0.1235], ["N", 0.1667, 0.1667, 0.1235], ["N", 0.3333, 0.5, 0.1235], ["N", 0.5, 0.8333, 0.1235], ["N", 0.5, 0.3333, 0.1235], ["N", 0.6667, 0.6667, 0.1235], ["N", 0.8333, 1.0, 0.1235], ["N", 0.6667, 0.1667, 0.1235], ["N", 0.8333, 0.5, 0.1235], ["N", 0.0, 0.8333, 0.1235], ["N", 1.0, 0.3333, 0.1235], ["Ga", 0.1667, 0.6667, 0.1649], ["Ga", 0.3333, 1.0, 0.1649], ["Ga", 0.1667, 0.1667, 0.1649], ["Ga", 0.3333, 0.5, 0.1649], ["Ga", 0.5, 0.8333, 0.1649], ["Ga", 0.5, 0.3333, 0.1649], ["Ga", 0.6667, 0.6667, 0.1649], ["Ga", 0.8333, 1.0, 0.1649], ["Ga", 0.6667, 0.1667, 0.1649], ["Ga", 0.8333, 0.5, 0.1649], ["Ga", 0.0, 0.8333, 0.1649], ["Ga", 1.0, 0.3333, 0.1649], ["N", 0.0, 0.5, 0.1784], ["N", 0.1667, 0.8333, 0.1784], ["N", 0.0, 0.0, 0.1784], ["N", 0.1667, 0.3333, 0.1784], ["N", 0.3333, 0.6667, 0.1784], ["N", 0.3333, 0.1667, 0.1784], ["N", 0.5, 0.5, 0.1784], ["N", 0.6667, 0.8333, 0.1784], ["N", 0.5, 0.0, 0.1784], ["N", 0.6667, 0.3333, 0.1784], ["N", 0.8333, 0.6667, 0.1784], ["N", 0.8333, 0.1667, 0.1784], ["Ga", 0.0, 0.5, 0.2199], ["Ga", 0.1667, 0.8333, 0.2199], ["Ga", 0.0, 0.0, 0.2199], ["Ga", 0.1667, 0.3333, 0.2199], ["Ga", 0.3333, 0.6667, 0.2199], ["Ga", 0.3333, 0.1667, 0.2199], ["Ga", 0.5, 0.5, 0.2199], ["Ga", 0.6667, 0.8333, 0.2199], ["Ga", 0.5, 0.0, 0.2199], ["Ga", 0.6667, 0.3333, 0.2199], ["Ga", 0.8333, 0.6667, 0.2199], ["Ga", 0.8333, 0.1667, 0.2199], ["N", 0.1667, 0.6667, 0.2334], ["N", 0.3333, 1.0, 0.2334], ["N", 0.1667, 0.1667, 0.2334], ["N", 0.3333, 0.5, 0.2334], ["N", 0.5, 0.8333, 0.2334], ["N", 0.5, 0.3333, 0.2334], ["N", 0.6667, 0.6667, 0.2334], ["N", 0.8333, 1.0, 0.2334], ["N", 0.6667, 0.1667, 0.2334], ["N", 0.8333, 0.5, 0.2334], ["N", 0.0, 0.8333, 0.2334], ["N", 1.0, 0.3333, 0.2334], ["H", 0.3333, 1.0, 0.255], ["H", 0.1667, 0.1667, 0.255], ["H", 0.3333, 0.5, 0.255], ["H", 0.5, 0.8333, 0.255], ["H", 0.6667, 0.6667, 0.255], ["H", 0.6667, 0.1667, 0.255], ["H", 0.8333, 0.5, 0.255], ["H", 0.0, 0.8333, 0.255], ["H", 1.0, 0.3333, 0.255], ["Hf", 0.59, 0.736, 0.9342], ["Hf", 0.28, 0.5554, 0.8174], ["O", 0.4195, 0.9712, 0.792], ["O", 0.5703, 0.8653, 0.6999], ["O", 0.1657, 0.7002, 0.8794], ["O", 0.1713, 0.2697, 0.7171], ["O", 0.813, 0.2056, 0.8353], ["O", 0.5968, 0.269, 0.7196], ["O", 0.6722, 0.8724, 0.9638], ["O", 0.9959, 0.802, 0.8242], ["Si", 0.425, 0.3339, 0.8444], ["Si", 0.7782, 0.3708, 0.9426], ["O", 0.7382, 0.0185, 0.7958], ["O", 0.417, 0.8773, 0.8615], ["O", 0.95, 0.2303, 0.7714], ["O", 0.0051, 0.8066, 0.6775], ["N", 0.9001, 0.4655, 0.8141], ["O", 0.3612, 0.701, 0.9629], ["N", 0.6618, 0.3152, 0.6343], ["Si", 0.3807, 0.8271, 0.9426], ["O", 0.363, 0.396, 0.8182], ["Hf", 0.1818, 0.8664, 0.6993], ["O", 0.5863, 0.7401, 0.8847], ["O", 0.093, 0.4012, 0.8274], ["O", 0.706, 0.5345, 0.7254], ["O", 0.5186, 0.1123, 0.6756], ["Si", 0.9828, 0.8048, 0.6441], ["O", 0.9361, 0.1749, 0.6278], ["O", 0.5173, 0.2766, 0.83], ["Si", 0.8534, 0.062, 0.7704], ["Si", 0.965, 0.3608, 0.9037], ["O", 0.8314, 0.6589, 0.6344], ["O", 0.043, 0.9835, 0.7191], ["O", 0.2837, 0.7887, 0.7521], ["O", 0.027, 0.2585, 0.9094], ["O", 0.9047, 0.7009, 0.9647], ["Hf", 0.4941, 0.8759, 0.6619], ["O", 0.3993, 0.3081, 0.9261], ["N", 0.4556, 0.3106, 0.6759], ["O", 0.5053, 0.4649, 0.866], ["Si", 0.5147, 0.8064, 0.8615], ["O", 0.0937, 0.6785, 0.7175], ["O", 0.7051, 0.9775, 0.6499], ["O", 0.7836, 0.445, 0.6811], ["O", 0.4182, 0.7273, 0.6331], ["Si", 0.9371, 0.3708, 0.8376], ["N", 0.5191, 0.5533, 0.9592], ["O", 0.8632, 0.4158, 0.7342], ["Si", 0.3089, 0.2442, 0.6547], ["O", 0.2249, 0.9461, 0.8575], ["O", 0.7612, 0.7354, 0.9222], ["O", 0.5309, 0.5066, 0.6289], ["Si", 0.5142, 0.1618, 0.6437], ["O", 0.3998, 0.0874, 0.8987], ["O", 0.651, 0.9244, 0.8458], ["O", 0.6231, 0.2739, 0.9587], ["O", 0.0568, 0.5151, 0.9192], ["Si", 0.8524, 0.1142, 0.6576], ["Hf", 0.0191, 0.666, 0.8021], ["Hf", 0.4304, 0.1531, 0.9376], ["O", 0.4984, 0.0207, 0.6288], ["O", 0.7617, 0.4958, 0.9298], ["Hf", 0.5081, 0.1783, 0.7939], ["O", 0.2563, 0.3784, 0.7692], ["O", 0.3287, 0.0645, 0.7135], ["O", 0.9653, 0.9326, 0.6318], ["Si", 0.3825, 0.434, 0.9404], ["O", 0.3972, 0.5306, 0.9107], ["O", 0.8203, 0.2373, 0.6689], ["Si", 0.7424, 0.4146, 0.7162], ["O", 0.9862, 0.0531, 0.962], ["O", 0.2148, 0.1419, 0.801], ["O", 0.1162, 0.8049, 0.6299], ["O", 0.9196, 0.041, 0.8367], ["O", 0.083, 0.5603, 0.7709], ["O", 0.9483, 0.4617, 0.6343], ["Si", 0.1062, 0.6763, 0.9109], ["Hf", 0.1115, 0.1665, 0.9327], ["O", 0.9834, 0.7133, 0.9118], ["Si", 0.1661, 0.6332, 0.7413], ["Hf", 0.0311, 0.9864, 0.8144], ["Si", 0.2664, 0.0719, 0.8808], ["O", 0.5476, 0.8981, 0.7539], ["N", 0.6801, 0.7498, 0.7366], ["Si", 0.4154, 0.8445, 0.7738], ["O", 0.3108, 0.8463, 0.6765], ["N", 0.2256, 0.3465, 0.9572], ["Hf", 0.896, 0.8355, 0.7457], ["O", 0.8883, 0.3998, 0.9676], ["O", 0.9502, 0.3992, 0.8714], ["Si", 0.7809, 0.0484, 0.829], ["O", 0.2506, 0.3174, 0.6338], ["O", 0.9454, 0.1045, 0.6834], ["N", 0.9332, 0.9679, 0.7777], ["O", 0.4861, 0.8384, 0.9186], ["Si", 0.8169, 0.3651, 0.6538], ["O", 0.2252, 0.7889, 0.9323], ["O", 0.8067, 0.2878, 0.9179], ["O", 0.9559, 0.7238, 0.7667], ["Si", 0.0824, 0.1204, 0.6993], ["Si", 0.2699, 0.4141, 0.7345], ["Si", 0.4633, 0.1893, 0.6988], ["Si", 0.6409, 0.8789, 0.7301], ["Si", 0.85, 0.6666, 0.9323], ["O", 0.6854, 0.2464, 0.7781], ["Si", 0.4627, 0.5744, 0.8786], ["O", 0.4352, 0.4867, 0.7273], ["O", 0.6085, 0.6205, 0.6854], ["O", 0.1505, 0.0554, 0.9035], ["Si", 0.2514, 0.8125, 0.8553], ["O", 0.4387, 0.2871, 0.773], ["O", 0.2974, 0.2082, 0.8615], ["Hf", 0.8867, 0.366, 0.7735], ["O", 0.3942, 0.7088, 0.7915], ["O", 0.1837, 0.1231, 0.6736], ["N", 0.3954, 0.6309, 0.8526], ["O", 0.3663, 0.1585, 0.6319], ["Hf", 0.6376, 0.5047, 0.6588], ["O", 0.2207, 0.5287, 0.73], ["O", 0.2025, 0.7175, 0.8259], ["O", 0.7943, 0.0182, 0.738], ["Si", 0.5991, 0.5962, 0.7193], ["O", 0.4447, 0.9788, 0.9601], ["O", 0.2733, 0.1015, 0.9631], ["Si", 0.3136, 0.2951, 0.7883]]}, "definitions": "The barrier for holes is the channel's valence edge less the insulator's, and that for electrons is the insulator's conduction edge less the channel's. By our own rule, the glass's valence edge passes over one filled level for every 20 anions, which in oxides usually puts it 0.2 to 0.7 eV under the highest, and with nitrogen can put it further. Its conduction edge passes over up to as many empty levels that are spread over fewer than ten atoms.", "run_times": ["r²SCAN and HSE06 on the channel's crystal (4 atoms): 11 s on 16 vCPUs (Intel Xeon).", "melt, quench and vibrations of the glass with PET-MAD, 6 runs (116 atoms): 943 to 2,788 s each on 4 vCPUs (AMD EPYC, Intel Xeon).", "r²SCAN relaxation of the glass in the DFT code, 6 runs (116 atoms): 164 to 532 s each on 16 vCPUs (AMD EPYC, Intel Xeon).", "levels of the glass in the DFT code, once with HSE06 and twice with dielectric-dependent PBE0, 6 runs (116 atoms): 365 to 622 s each on 16 vCPUs (AMD EPYC, Intel Xeon).", "melt and quench of the insulator on the channel with PET-MAD, 10 runs (293 atoms): 816 to 1,824 s each on 16 vCPUs (AMD EPYC, Intel Xeon).", "r²SCAN relaxation of the stack in the DFT code, 10 runs (383 atoms): 462 to 1,471 s each on 16 vCPUs (Intel Xeon)."]}